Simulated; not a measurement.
{"step": "MoH2(Cp)* → MoH2* + (Cp)*", "abbreviations": {"Cp": "cyclopentadienyl, C5H5"}, "face": "Mo₅Si₃(110)", "about": "Part of a network of reactions for the thermal atomic layer deposition of Mo5Si3 on itself. The slab was cut from the crystal at rev-vdW-DF2's lattice (a = 9.661, c = 4.905 Å), and is 6.8 Å thick, with its lowest 39% of atoms held and Si outermost. In rev-vdW-DF2 it had the lowest surface energy of 18 endings of 3 low-index faces that aren't polar, each in its smallest cell, at chemical potentials midway between those of the film's equilibria with its two neighbouring solids. In rev-vdW-DF2's tests of this slab with Cl, CO and an adatom, a finer k-mesh than the energies' moved an energy of adsorption by up to 0.01 eV (0.7%), a wider cell (where the site was the same) by 0.010 eV (0.5%), and more held layers by 0.11 eV (5.8%), where the percentages are of those energies' mean size.", "method": "Plane-wave PAW DFT in our DFT code. rev-vdW-DF2 made the structures and vibrations, from starts that learned potentials proposed, and r²SCAN+rVV10, optB88-vdW and RPBE are single points on those structures. optB88-vdW is close kin to rev-vdW-DF2, so their agreement shows little, and RPBE has no dispersion, so it binds large fragments too weakly. A star marks what is adsorbed. Each fragment is alone in its cell on a clean face, where a film that grows is crowded and rough. Energies are electronic, with no zero-point energy unless they say so. The slab is Mo30Si24, with its lowest 21 atoms held, in a cell of 1.01 nm² by 25 Å, with a dipole correction. Its k-mesh is 2×2 shifted for structures and 3×3 for energies, which are extrapolated from a Gaussian smearing of 0.2 eV. Each energy had a search for lower electronic states. rev-vdW-DF2's also tested for a magnet, and the other methods have spin only where it found one. Wavenumbers are with the slab held still, so by the reduced mass the stretch of a bond to one of its atoms is too low, by up to about half where that atom is much the lighter. Reactants and products are each at their lowest found, and apart, from runs that aren't among those timed here. Atoms count as bonded within 1.22 times the sum of their covalent radii plus 0.1 Å, and hollows of different stacking aren't told apart.", "search": "The learned potential PET-MAD began 64 scans, and refined the lowest, which it also tried at 24 other places. Another learned potential climbed from 32 copies of the lowest tops. A second search began from a low pose of MoH2(Cp)* that DFT had relaxed. DFT tried 2 of the lowest paths, and a lower one may exist. Moves between sites and conformers are taken to be faster than the step. One calculator jumped between all these structures, which is the likely cause of any warning on its trajectory's energy.", "known_errors": ["Against 15 barriers of small molecules on Ru, Rh, Ir and NiAl, derived from measurements (three are those of functionals that match molecular beams, one of them RPBE), the mean absolute error was 0.41 eV (46% of the mean size) in rev-vdW-DF2, 0.50 (55%) in r²SCAN+rVV10, 0.35 (39%) in optB88-vdW and 0.16 (18%) in RPBE. On average rev-vdW-DF2 put the 7 from the gas 0.56 eV (77%) too low, the 5 splittings on the surface 0.29 eV (31%) too low and the 3 recombinations 0.28 eV (22%) too high. In rev-vdW-DF2, 29 differences between them of over 0.2 eV (0.87 on average) were 58% off, and 86% had the right sign. So rev-vdW-DF2 missed our pass mark (0.2 eV and 25%, with differences under 50% off and 85% right in sign). RPBE met it. Trends between faces are barely tested. No measured case had a halogen, a precursor or a large ligand, or was on Mo or a silicide.", "In all 26 whole reactions that were checked against tabulated enthalpies (of metal halides, carbonyls and RuO₄), all four methods put the way from the gaseous precursor to the film too far uphill, by a mean 1.6 to 1.9 eV a molecule (47% to 57% of the mean size). Their spread doesn't show this error, and how it's shared among the steps is unknown.", "A random 162 steps were searched again on PET-MAD alone, about three times as hard and from another seed. In rev-vdW-DF2 its top was over 0.1 eV lower (about 14% of a typical barrier) in 24, and that much higher in 11. Only 10 of the lower ones were converged saddles that lead to the products, and those were at most 0.5 eV lower.", "As a test of the program alone, VASP made r²SCAN+rVV10 single points on the same structures for 1099 steps of smaller fragments without spin. Its barriers differed from our DFT code's by a mean 0.004 eV (0.6% of their mean size), and by at most 0.03."], "outcome": "The top is a saddle that was converged on DFT's forces, with a negative curvature along its mode. DFT relaxations from its two sides gave the structures before and after it. Those could stop at 0.05 eV/Å, so either may be a shelf and no true minimum.", "top_above_the_reactants_eV": {"rev-vdW-DF2": 2.46, "r²SCAN+rVV10": 2.61, "optB88-vdW": 2.38, "RPBE": 2.61, "range": "0.23 eV, 9% of their mean size (0.23 eV without RPBE)"}, "reaction_energy_eV": {"rev-vdW-DF2": 2.18, "r²SCAN+rVV10": 2.28, "optB88-vdW": 2.13, "RPBE": 2.3, "range": "0.17 eV, 8% of their mean size (0.15 eV without RPBE)", "signs": "agree"}, "rates": {"about": "By transition-state theory, at kT/h over the highest in free energy of the top and the two sides, with no tunnelling, diffusion or count of equivalent paths. Where two fragments meet, a constant is per site, and is to be multiplied by both coverages. The adsorbate's atoms vibrate harmonically on a rigid slab, with imaginary modes and those under 50 cm⁻¹ raised to that, which understates the entropy of what is loosely bound.", "°C": [200, 300, 400], "forward": {"rev-vdW-DF2_zero_point_change_to_the_top_eV": -0.09, "rev-vdW-DF2_prefactor_over_the_top_at_300_°C_per_s": "6.2e+12", "log10_rate_constant_per_s": {"rev-vdW-DF2": [-12.5, -8.0, -4.9], "r²SCAN+rVV10": [-14.1, -9.4, -6.0], "optB88-vdW": [-11.6, -7.3, -4.3], "RPBE": [-14.0, -9.3, -6.0], "range": [2.5, 2.1, 1.7], "range_without_RPBE": [2.5, 2.1, 1.7]}}, "backward": {"rev-vdW-DF2_zero_point_change_to_the_top_eV": -0.01, "rev-vdW-DF2_prefactor_over_the_top_at_300_°C_per_s": "1.9e+13", "log10_rate_constant_per_s": {"rev-vdW-DF2": [10.3, 10.9, 11.3], "r²SCAN+rVV10": [9.9, 10.5, 10.9], "optB88-vdW": [10.7, 11.2, 11.5], "RPBE": [10.1, 10.7, 11.1], "range": [0.8, 0.7, 0.6], "range_without_RPBE": [0.8, 0.7, 0.6]}}}, "in_rev-vdW-DF2": {"apart": {"MoH2(Cp)*": "Mo to 3 Mo and 3 Si; H to 1 Mo (×2)", "MoH2*": "Mo to 3 Mo and 3 Si; H to 1 Mo (×2)", "(Cp)*": "C to 1 Si (×2); C to 1 Mo"}, "along_the_path": {"before": {"eV_against_the_top_on_the_structures_mesh": -0.36, "parting_Mo1–C4_Å": 2.5, "bonded": "Mo to 3 Mo and 3 Si; H to 1 Mo (×2)"}, "top": {"eV_against_the_top_on_the_structures_mesh": 0.0, "parting_Mo1–C4_Å": 3.77, "bonded": "Mo to 3 Mo and 3 Si; C to 1 Mo; H to 1 Mo (×2)"}, "after": {"eV_against_the_top_on_the_structures_mesh": -0.1, "parting_Mo1–C4_Å": 4.32, "bonded": "Mo to 3 Mo and 3 Si; C to 2 Mo; H to 1 Mo (×3)"}}, "at_the_top": {"bonds_to_the_slab_Å": {"Mo1–Si(s)": [2.38, 2.44, 2.45], "Mo1–Mo(s)": [2.87, 2.87, 2.91], "C8–Mo(s)": [2.4], "H12–Mo(s)": [1.86], "H13–Mo(s)": [1.86]}, "own_bonds_Å": {"C2–C4": 1.42, "C4–C6": 1.4, "C6–C8": 1.46, "C2–C10": 1.4, "C8–C10": 1.46, "Mo1–H12": 1.96, "Mo1–H13": 1.96}, "bader_charge_e": -0.81, "bader_charges_e": {"Mo1": 0.34, "C2": -0.06, "C4": -0.06, "C6": -0.1, "C8": -0.22, "C10": -0.09}, "work_function_eV": {"clean": 4.92, "with_it": 4.28}, "d_band_centre_of_the_bonded_atoms_when_clean_eV": -0.34, "largest_move_of_a_slab_atom_Å": 0.2, "wavenumbers_cm-1": "5 74 103 118 144 174 195 202 235 459 478 557 563 747 757 766 811 829 854 880 949 952 957 982 1052 1054 1093 1208 1281 1309 1314 1356 1395 1431 2864 3098 3104 3114 3126", "structure_Å": "Mo1 0.00 0.00 0.69; C2 1.55 2.71 2.80; H3 0.61 2.65 3.35; C4 2.59 1.74 2.80; H5 2.59 0.80 3.35; C6 3.60 2.18 1.94; H7 4.57 1.70 1.80; C8 3.22 3.47 1.37; H9 3.98 4.28 1.37; C10 1.91 3.75 1.94; H11 1.37 4.69 1.81; H12 -1.80 0.77 0.86; H13 0.90 -1.73 0.87; Mo(s) 0.64 0.69 -2.06; Si(s) -1.08 -1.16 -1.08; Mo(s) -1.91 1.50 -0.84; Mo(s) 1.63 -1.79 -0.84; Si(s) 2.27 0.66 0.07; Si(s) 0.49 2.31 0.07; Mo(s) 2.75 2.96 -0.93"}}, "doubts": ["Some of these results are doubtful; see the notes after them."], "notes_on_the_results": {"doubts": ["On a rigid slab the saddle has no imaginary mode, so its lowest one is left out of the rates."]}, "run_times": ["a search for a fragment's poses with the learned potential PET-MAD (67 atoms): 703 s on 16 vCPUs (Intel Xeon).", "a search for a step's saddles with the learned potential PET-MAD, 2 runs (67 atoms): 1,104 to 2,591 s each on 16 vCPUs (AMD EPYC, Intel Xeon).", "rev-vdW-DF2 search for a saddle and its ends in our DFT code, with the learned potential PET-MAD choosing the steps, 2 runs (67 atoms): 234 to 1,079 s each on 16 vCPUs (AMD EPYC, Intel Xeon).", "rev-vdW-DF2 relaxation of a slab in our DFT code (54 atoms): 20 s on 16 vCPUs (AMD EPYC).", "rev-vdW-DF2 single point on a slab in our DFT code, with a search for lower electronic states, 3 runs (54 to 67 atoms): 17 to 160 s each on 16 vCPUs (AMD EPYC, Intel Xeon).", "r²SCAN+rVV10 single point on a slab in our DFT code, with a search for lower electronic states, 2 runs (54 to 67 atoms): 51 to 166 s each on 16 vCPUs (AMD EPYC, Intel Xeon).", "optB88-vdW single point on a slab in our DFT code, with a search for lower electronic states, 2 runs (54 to 67 atoms): 41 to 47 s each on 16 vCPUs (Intel Xeon).", "RPBE single point on a slab in our DFT code, with a search for lower electronic states, 2 runs (54 to 67 atoms): 41 to 56 s each on 16 vCPUs (Intel Xeon).", "searches for saddles and their ends with a learned potential, and not DFT (67 atoms): 53 s on one shared H100.", "rev-vdW-DF2 force constants of an adsorbate by finite differences in our DFT code, 3 runs (67 atoms): 189 to 721 s each on 16 vCPUs (AMD EPYC, Intel Xeon)."]}